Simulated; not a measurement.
{"material": "amorphous Si₇₈Zr₂₂ oxynitride with 55% N", "nominal_atomic_percent": {"N": 33.59, "O": 27.48, "Si": 30.37, "Zr": 8.56}, "how_its_cells_were_made": "The learned potential PET-MAD-S 1.6 cooled 6 melts of about 101 atoms (starting temperature 3700 to 4400 K) at 81 to 97 K/ps, with its pressure corrected to DFT's, to 45% of their starting temperature, and then to 300 K in a few ps. VASP, in r²SCAN+rVV10 without spin, then relaxed each glass's atoms and volume at 0 K. Springs kept the hot anions from pairing. So fast a quench leaves more disorder than a real glass has, and the composition may really crystallise or unmix.", "cell": "Number 5 of 6. One cell's values scatter about the glass's.", "atoms_in_the_cell": {"N": 34, "O": 27, "Si": 31, "Zr": 8}, "structure": {"method": "A learned potential's quench, last relaxed in r²SCAN+rVV10 by our DFT code.", "cubic_cell_side_angstrom": 10.544, "positions_angstrom": {"N": [[0.16, 0.54, 8.35], [7.63, 4.39, 8.61], [0.53, 6.45, 3.06], [4.91, 3.85, 7.99], [4.28, 4.21, 2.34], [3.82, 9.75, 3.47], [4.27, 4.28, 5.22], [5.62, 4.77, 10.53], [9.75, 8.69, 9.83], [4.06, 7.71, 5.6], [8.86, 5.64, 4.82], [10.33, 4.72, 7.46], [6.85, 3.83, 5.88], [2.23, 6.63, 7.6], [10.23, 7.73, 6.17], [7.55, 10.1, 8.28], [3.99, 7.0, 10.07], [1.78, 9.3, 6.84], [10.06, 3.04, 9.63], [6.2, 2.18, 9.9], [2.93, 7.15, 3.04], [2.78, 1.04, 8.33], [7.64, 9.23, 0.6], [1.79, 3.94, 1.82], [8.43, 2.9, 4.2], [1.94, 9.12, 9.58], [6.93, 7.02, 9.55], [1.28, 9.09, 4.22], [6.5, 4.62, 3.27], [8.9, 2.32, 7.09], [7.3, 7.71, 5.32], [5.87, 6.22, 7.08], [0.55, 0.49, 0.45], [8.38, 7.35, 2.72]], "O": [[0.96, 8.62, 1.54], [8.66, 0.93, 10.25], [3.33, 3.24, 10.2], [1.45, 5.35, 9.74], [6.09, 6.59, 1.43], [10.16, 0.03, 5.78], [7.91, 3.09, 1.27], [5.24, 2.09, 3.82], [8.53, 6.64, 7.49], [7.06, 0.93, 5.83], [5.77, 9.34, 6.47], [1.49, 0.84, 3.01], [5.21, 1.08, 7.61], [10.18, 2.37, 2.06], [3.98, 8.67, 8.08], [6.96, 0.87, 1.66], [9.4, 10.52, 2.52], [0.84, 2.31, 6.34], [5.53, 7.63, 3.5], [2.42, 3.84, 7.38], [2.86, 0.92, 5.23], [6.99, 9.61, 3.25], [9.68, 6.0, 10.26], [9.32, 4.73, 2.35], [3.85, 1.66, 1.44], [4.4, 9.87, 10.42], [1.27, 4.53, 5.06]], "Si": [[2.98, 8.02, 6.94], [7.42, 1.84, 0.38], [1.72, 10.26, 8.25], [6.48, 0.08, 7.16], [0.19, 0.83, 2.08], [2.35, 10.46, 4.07], [5.4, 4.59, 6.5], [5.74, 4.99, 1.75], [1.01, 3.96, 6.54], [5.08, 3.72, 3.84], [4.03, 8.06, 3.91], [6.12, 3.73, 9.23], [3.24, 3.26, 1.28], [5.74, 7.76, 6.18], [10.24, 1.25, 6.85], [8.88, 3.15, 2.61], [0.63, 9.29, 0.1], [8.75, 7.01, 5.9], [8.32, 9.71, 9.62], [1.39, 7.89, 2.95], [3.61, 8.61, 9.67], [0.47, 9.13, 5.74], [7.66, 4.47, 4.53], [7.21, 6.05, 8.21], [9.18, 3.67, 8.2], [7.93, 10.06, 1.99], [9.47, 6.14, 3.3], [5.56, 6.53, 10.39], [7.1, 7.98, 3.67], [7.78, 2.36, 5.79], [10.27, 1.37, 9.77]], "Zr": [[2.28, 5.16, 3.49], [3.22, 5.21, 8.85], [3.49, 2.08, 6.74], [0.25, 6.64, 8.25], [0.25, 4.44, 0.49], [4.28, 1.21, 9.69], [8.36, 7.28, 0.54], [5.06, 0.56, 2.65]]}}, "density": {"method": "The volume that VASP's r²SCAN+rVV10 gave after the learned potential's quench.", "known_error": "It was 4% from the measured density (root mean square) in 45 oxide glasses and dense films.", "g_per_cm3": 3.55}, "thermal_conductivity": {"method": "Calculated by the harmonic theory of Allen and Feldman, in r²SCAN+rVV10 without spin, by our plane-wave PAW DFT code. That relaxed the cell's atoms again at its volume, to 0.003 eV/Å, and found its force constants by perturbation theory, at 500 eV and Γ. They were interpolated to 4×4×4 wavevectors, with the long-ranged forces of the Born charges. A mode's diffusivity sums its couplings to the others by the heat flux, and we gave that sum's delta function a Gaussian's standard deviation of 1.6 meV, which is four spacings of the lower half of the modes. The modes have Bose–Einstein statistics, and the structure is frozen at every temperature. Anharmonicity, the long free paths of sound waves, any electrons' heat and a film's interfaces are left out.", "known_error": "It usually reads low, and it failed its check on films. For about 55 bulk oxide glasses at room temperature, it gave a median 0.8 of the measured value, and 0.65 to 1.1 for eight in ten. About a quarter of those were measured as diffusivities, which we multiplied by our own heat capacities. For 19 oxide and nitride films the median was 0.8 too, but that range was 0.5 to 1.6, and it predicted the changes between one laboratory's films no better than assuming none. In–Zn and In–Ga–Zn oxides read 0.45 to 0.75, and no oxide of Hf or Zr could be checked. Other temperatures are nearly unchecked, and the cold values can be much lower still, as Si₃N₄'s was at 100 K.", "at_300_k_w_per_m_k": 1.06, "along_x_y_and_z_at_300_k_w_per_m_k": [1.02, 1.03, 1.14], "by_temperature_w_per_m_k": {"100 K": 0.438, "150 K": 0.667, "200 K": 0.838, "250 K": 0.966, "300 K": 1.06, "400 K": 1.2, "500 K": 1.28, "600 K": 1.33}}, "dielectric_response": {"method": "Perturbation theory in r²SCAN+rVV10 by our DFT code, on a shifted 2×2×2 mesh, with the ions' part from the harmonic modes at Γ. One soft mode can dominate that part in a cell.", "known_error": "These weren't themselves checked against measurements. In 356 oxide cells both constants were a median 2% above those of a method in VASP, whose static constant erred by about 25% against measured oxides. That one was 1.6 to 1.8 times too high for five of nine films with much La or Zr, and only 0.4 to 0.6 of the four highest measured constants, those of Nb₂O₅, SrTa₂O₆, LaLuO₃ and a bismuth borate.", "electronic_dielectric_constant": 4.03, "static_dielectric_constant": 11.3, "mean_born_charges_e": {"N": -2.5, "O": -2.15, "Si": 3.39, "Zr": 4.71}}, "run_times": ["r²SCAN+rVV10 relaxation, perturbation theory with a field and Allen–Feldman sums in our DFT code (100 atoms): 393 s on 16 vCPUs (AMD EPYC)."]}